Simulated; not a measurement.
{"material": "amorphous SiO₂/largely crystalline HfO₂ with an oxide layer of 50% Dy and 50% Li", "family": "dipole layers between amorphous silica and largely crystalline hafnia", "design": {"dopant": "Li", "codopant": "Dy", "share": 50}, "added_cations_1e14_per_cm2": {"Dy": 3.63, "Li": 3.63}, "method": "Learned potentials made this structure. NEP89 quenched the two films, and PET-MAD relaxed them, and then, with every mass set to 25 u, melted the middle of the stack at 5000 K, held it at 3200 K for 4.5 ps, cooled it to 1400 K in 9 ps and then to 100 K, and relaxed it. r²SCAN in our DFT code at 500 eV (PAW, Γ point, dipole correction) then relaxed it for up to 12 steps, towards 0.12 eV/Å. Atoms tagged 0 stayed where the potentials put them, and those tagged 2 moved as one body. The undoped stacks' and crystalline oxides' values were calculated beforehand in our DFT code, with the same PAW files. A threshold shift is the vacuum step of a blank, which is the same stack with a layer of HfO₂, less this stack's. The learned potential is poor for open 4f shells, so it melted Y in place of Dy, and only the DFT relaxation tells the two apart. There Dy is trivalent, with its 4f electrons held in the core, so their levels are left out of the gap.", "check_against_measurements": "This method missed its check: for six elements, differences between mean shifts were 0.32 V off, where 0.25 was allowed and predicting no change gives 0.44. That supports a large change's direction, and not its size. The other quantities are unchecked. Measured with Dy alone, in other stacks: about −0.25 V from a 1 nm cap, of which an unknown share reached the interface (Van Elshocht et al., Journal of Vacuum Science and Technology B 27, 209, 2009). No measured shift was compared for Li.", "limits": "There is no silicon channel, gate metal or fixed charge, and the layer was put at the interface by hand. The potentials have no explicit long-range electrostatics. PET-MAD's energies favour large dipoles more than r²SCAN's do, so it probably exaggerates differences between layers. The slab's free faces can set its gap. The melt's height is fixed by an assumed volume for each oxide, which the added thickness mostly repeats.", "note": "This is one small glass. Its step scatters from glass to glass by 0.6 to 1.2 V, depending on the layer, so only the mean of many is a prediction. A state's shares are as our DFT code divides it among the atoms, and another division would give other shares.", "caution": "Some of these results are doubtful; see the notes after them.", "zero_of_the_shifts": "The blank only adds HfO₂ to HfO₂, which should shift nothing, yet its vacuum step lies 0.26 ± 0.05 V from that of the stack with no layer, for an unknown cause. So the zero of these shifts is unsure by about that much, and those from the blank were mostly more negative than the measured ones.", "threshold_shift_of_all_cells_V": {"mean": -0.614, "standard_error": 0.071, "cells": 128, "mean_from_the_stack_with_no_layer": -0.349}, "r2SCAN": {"vacuum_step_hafnia_less_silica_eV": 0.431, "slab_gap_eV": 3.731, "highest_filled_state_shares": {"O": 0.95, "Si": 0.0, "Hf": 0.05, "Dy": 0.0, "Li": 0.0}, "lowest_empty_state_shares": {"O": 0.68, "Si": 0.21, "Hf": 0.03, "Dy": 0.03, "Li": 0.05}, "threshold_shift_V": -2.057, "largest_force_left_eV_per_angstrom": 0.082, "dopants": {"Dy": {"effective_coordination_number": 5.29, "oxygen_bond_angstrom": 2.264, "share_of_its_oxygens_on_Si": 0.32, "share_of_its_oxygens_on_Hf": 0.86}, "Li": {"effective_coordination_number": 3.07, "oxygen_bond_angstrom": 2.043, "share_of_its_oxygens_on_Si": 0.67, "share_of_its_oxygens_on_Hf": 0.42}}, "Si_O_Si_bridges": 41, "oxygens_on_one_Si": 14, "O_O_bonds": 0}, "structure_from_the_learned_potentials": {"cell_angstrom": [10.5, 10.5, 29.0], "elements": "O Si O O O O O O O O O O O Si Si Si O O Si Si O O O O Si Si O Si Si O Si O Si O O O O Si O Si Si O O O Si O O O O O Si O O O O O O O Si O Si O Si O O Si Si Si Si O O O O Hf O O O Hf O O O Hf O O Hf O O Hf Hf O O Hf O O O O Hf O O O O Hf Hf O Hf O Hf Hf O Hf O O O Hf O O Hf O O Hf O O O Hf Hf O Hf O O O O Hf Hf O O Hf O O O O O Hf O O O Dy Li O O Li Li Li Dy O O O Dy O O Dy", "tags": "1001100011101111001100100000111001101100011111010110100111100001110011001211212221112211222111111221212222212112122211212211211122122112211122211111111111111111", "positions_angstrom": [[7.317, 9.183, 12.195], [8.002, 7.991, 6.367], [7.133, 3.147, 7.738], [8.011, 6.499, 9.821], [0.098, 2.377, 10.982], [8.863, 3.274, 5.831], [6.727, 7.056, 5.981], [1.797, 2.548, 8.817], [9.47, 7.608, 12.272], [5.128, 5.283, 13.282], [1.09, 6.278, 10.978], [3.029, 1.208, 6.903], [9.696, 10.379, 12.164], [8.467, 1.936, 16.448], [6.695, 2.3, 14.288], [0.332, 6.651, 12.455], [7.755, 9.486, 5.706], [6.931, 1.698, 5.482], [4.886, 4.889, 11.751], [5.766, 9.746, 12.404], [6.109, 5.636, 8.114], [7.339, 0.576, 7.842], [8.522, 5.926, 17.187], [2.779, 5.827, 8.719], [5.842, 5.8, 6.526], [6.678, 1.872, 8.609], [9.803, 2.257, 8.286], [6.895, 0.259, 6.283], [4.346, 8.738, 9.746], [10.157, 5.224, 12.907], [8.91, 7.301, 16.428], [10.271, 7.116, 8.498], [10.006, 3.238, 6.968], [5.247, 9.34, 13.869], [4.972, 3.285, 11.406], [5.298, 10.439, 6.285], [6.164, 5.464, 10.879], [6.211, 2.253, 11.58], [10.113, 4.796, 7.414], [2.876, 5.554, 7.119], [8.895, 7.682, 9.157], [7.022, 2.06, 10.175], [7.197, 2.782, 12.779], [4.803, 9.293, 11.181], [8.863, 9.034, 11.749], [1.697, 0.754, 12.321], [8.03, 8.326, 7.952], [3.596, 5.624, 11.122], [1.516, 6.285, 6.534], [7.501, 1.294, 17.522], [0.373, 0.738, 11.45], [4.183, 9.732, 8.451], [5.68, 0.847, 12.126], [0.881, 2.665, 6.318], [4.234, 6.1, 6.396], [9.058, 8.911, 10.158], [1.378, 7.384, 13.388], [2.926, 8.005, 10.03], [2.546, 6.442, 10.21], [3.01, 3.944, 6.926], [10.464, 6.344, 7.075], [6.355, 4.455, 5.711], [4.367, 0.51, 7.489], [7.808, 3.018, 15.299], [0.562, 0.356, 9.852], [6.388, 6.327, 9.529], [2.219, 2.569, 7.237], [7.271, 3.165, 6.126], [0.421, 1.925, 9.398], [5.534, 7.674, 9.431], [9.401, 7.14, 6.068], [5.075, 1.674, 8.391], [7.904, 4.83, 19.498], [9.256, 10.136, 23.091], [3.898, 4.824, 19.133], [1.619, 5.24, 15.361], [5.756, 8.673, 21.697], [9.322, 3.413, 19.203], [2.256, 0.896, 21.511], [2.257, 3.421, 21.699], [7.507, 0.93, 23.466], [9.093, 6.526, 19.223], [1.14, 9.212, 16.169], [5.906, 9.977, 19.114], [7.506, 7.554, 21.987], [4.005, 6.18, 23.458], [3.598, 6.945, 14.971], [2.433, 2.01, 13.651], [2.257, 10.138, 23.092], [4.008, 8.988, 23.518], [9.254, 0.89, 21.508], [4.049, 3.283, 17.832], [4.755, 9.223, 16.536], [9.554, 2.994, 17.166], [5.564, 6.915, 17.755], [7.826, 2.092, 19.909], [6.1, 1.448, 19.038], [4.007, 0.93, 23.462], [2.257, 8.671, 21.7], [0.849, 2.536, 14.641], [5.757, 6.147, 21.505], [2.111, 1.121, 19.375], [4.006, 2.305, 21.991], [9.256, 3.416, 21.702], [5.757, 4.89, 23.087], [7.503, 3.74, 23.517], [4.005, 7.557, 21.989], [1.646, 7.363, 15.433], [7.505, 8.988, 23.514], [3.497, 4.982, 14.548], [0.407, 0.197, 18.462], [0.508, 3.737, 23.517], [10.097, 6.826, 15.411], [5.757, 10.139, 23.091], [9.258, 8.667, 21.699], [0.504, 6.178, 23.467], [4.623, 8.69, 18.541], [4.015, 7.356, 19.899], [9.26, 6.14, 21.506], [0.966, 8.78, 18.195], [2.251, 6.145, 21.508], [4.007, 3.74, 23.517], [0.439, 2.299, 19.919], [4.902, 0.463, 15.517], [0.506, 7.551, 21.992], [3.999, 1.965, 19.745], [5.894, 5.611, 19.325], [4.209, 4.316, 16.184], [0.507, 8.987, 23.518], [7.506, 6.181, 23.458], [5.07, 2.413, 14.414], [2.256, 4.889, 23.09], [7.505, 2.303, 21.992], [9.36, 0.798, 15.749], [4.904, 1.462, 17.232], [0.507, 2.302, 21.991], [5.756, 3.422, 21.696], [0.46, 7.569, 19.82], [2.963, 0.778, 15.106], [2.793, 9.739, 18.775], [5.759, 0.896, 21.51], [9.257, 4.888, 23.091], [0.504, 0.928, 23.462], [2.03, 7.166, 17.508], [6.842, 0.743, 14.753], [10.155, 4.501, 15.242], [8.167, 9.965, 15.233], [7.767, 8.104, 15.624], [0.053, 4.99, 19.112], [0.928, 4.073, 11.966], [9.266, 0.474, 19.688], [8.327, 5.635, 11.792], [0.941, 0.953, 16.311], [9.509, 8.12, 17.738], [7.371, 7.284, 19.864], [2.211, 2.255, 17.719], [2.109, 5.918, 19.336], [5.921, 3.582, 18.552], [2.671, 3.858, 13.037], [5.613, 7.562, 15.56]]}, "structure_after_r2SCAN": {"cell_angstrom": [10.5, 10.5, 29.0], "elements": "O Si O O O O O O O O O O O Si Si Si O O Si Si O O O O Si Si O Si Si O Si O Si O O O O Si O Si Si O O O Si O O O O O Si O O O O O O O Si O Si O Si O O Si Si Si Si O O O O Hf O O O Hf O O O Hf O O Hf O O Hf Hf O O Hf O O O O Hf O O O O Hf Hf O Hf O Hf Hf O Hf O O O Hf O O Hf O O Hf O O O Hf Hf O Hf O O O O Hf Hf O O Hf O O O O O Hf O O O Dy Li O O Li Li Li Dy O O O Dy O O Dy", "tags": "1001100011101111001100100000111001101100011111010110100111100001110011001211212221112211222111111221212222212112122211212211211122122112211122211111111111111111", "positions_angstrom": [[7.398, 9.274, 12.128], [8.002, 7.991, 6.367], [7.133, 3.147, 7.738], [8.002, 6.521, 9.829], [0.096, 2.383, 10.98], [8.863, 3.274, 5.831], [6.727, 7.056, 5.981], [1.797, 2.548, 8.817], [9.501, 7.622, 12.246], [5.207, 5.345, 13.234], [1.084, 6.301, 10.934], [3.029, 1.208, 6.903], [9.854, 10.357, 12.167], [8.487, 2.107, 16.32], [6.61, 2.416, 14.247], [0.39, 6.699, 12.428], [7.755, 9.486, 5.706], [6.931, 1.698, 5.482], [4.865, 4.901, 11.737], [5.832, 9.777, 12.359], [6.109, 5.636, 8.114], [7.339, 0.576, 7.842], [8.723, 6.026, 16.943], [2.779, 5.827, 8.719], [5.842, 5.8, 6.526], [6.678, 1.872, 8.609], [9.803, 2.257, 8.286], [6.895, 0.259, 6.283], [4.358, 8.738, 9.742], [10.219, 5.296, 12.954], [9.038, 7.476, 16.282], [10.271, 7.116, 8.498], [10.006, 3.238, 6.968], [5.341, 9.365, 13.82], [4.929, 3.295, 11.355], [5.298, 10.439, 6.285], [6.154, 5.427, 10.838], [6.192, 2.296, 11.544], [10.113, 4.796, 7.414], [2.876, 5.554, 7.119], [8.895, 7.682, 9.157], [7.035, 2.098, 10.157], [7.143, 2.867, 12.742], [4.857, 9.278, 11.161], [8.947, 9.071, 11.727], [1.844, 0.91, 12.289], [8.03, 8.326, 7.952], [3.631, 5.714, 11.098], [1.516, 6.285, 6.534], [7.638, 1.332, 17.408], [0.495, 0.777, 11.468], [4.183, 9.732, 8.451], [5.692, 0.867, 12.046], [0.881, 2.665, 6.318], [4.234, 6.1, 6.396], [9.117, 8.925, 10.131], [1.492, 7.46, 13.265], [2.921, 8.036, 10.0], [2.544, 6.474, 10.2], [3.01, 3.944, 6.926], [10.464, 6.344, 7.075], [6.355, 4.455, 5.711], [4.367, 0.51, 7.489], [7.65, 3.171, 15.288], [0.646, 0.375, 9.864], [6.382, 6.324, 9.532], [2.219, 2.569, 7.237], [7.271, 3.165, 6.126], [0.424, 1.93, 9.407], [5.53, 7.669, 9.394], [9.401, 7.14, 6.068], [5.075, 1.674, 8.391], [8.036, 4.989, 19.332], [9.394, 10.287, 22.944], [4.027, 4.952, 18.966], [1.717, 5.448, 15.384], [5.894, 8.824, 21.55], [9.455, 3.565, 19.093], [2.394, 1.047, 21.364], [2.394, 3.572, 21.552], [7.644, 1.081, 23.319], [9.23, 6.684, 19.093], [1.196, 9.395, 16.054], [6.01, 10.098, 18.971], [7.643, 7.705, 21.84], [4.142, 6.331, 23.311], [3.696, 7.109, 14.837], [2.721, 2.136, 13.595], [2.394, 10.289, 22.945], [4.145, 9.139, 23.371], [9.392, 1.041, 21.36], [4.192, 3.42, 17.677], [4.817, 9.244, 16.438], [9.588, 3.156, 17.039], [5.704, 7.013, 17.647], [7.959, 2.244, 19.755], [6.226, 1.566, 18.916], [4.144, 1.081, 23.315], [2.394, 8.822, 21.553], [1.134, 2.742, 14.572], [5.894, 6.298, 21.358], [2.247, 1.291, 19.23], [4.144, 2.456, 21.844], [9.394, 3.567, 21.555], [5.894, 5.04, 22.94], [7.641, 3.891, 23.37], [4.142, 7.708, 21.842], [1.767, 7.582, 15.328], [7.643, 9.139, 23.367], [3.526, 5.158, 14.482], [0.517, 0.372, 18.329], [0.645, 3.888, 23.37], [10.232, 7.071, 15.25], [5.895, 10.29, 22.944], [9.395, 8.818, 21.552], [0.641, 6.329, 23.32], [4.727, 8.809, 18.436], [4.126, 7.469, 19.763], [9.397, 6.291, 21.359], [1.086, 8.961, 18.079], [2.388, 6.296, 21.361], [4.144, 3.89, 23.37], [0.586, 2.473, 19.769], [4.919, 0.462, 15.457], [0.643, 7.702, 21.845], [4.134, 2.111, 19.591], [6.028, 5.717, 19.214], [4.395, 4.467, 16.026], [0.644, 9.138, 23.371], [7.643, 6.332, 23.311], [4.951, 2.439, 14.24], [2.393, 5.04, 22.943], [7.643, 2.454, 21.845], [9.415, 1.078, 15.499], [5.028, 1.574, 17.086], [0.644, 2.453, 21.844], [5.894, 3.573, 21.549], [0.589, 7.725, 19.676], [3.001, 0.791, 15.042], [2.911, 9.897, 18.653], [5.896, 1.047, 21.363], [9.394, 5.039, 22.944], [0.642, 1.079, 23.315], [2.187, 7.376, 17.386], [6.812, 0.864, 14.681], [10.251, 4.741, 15.302], [8.207, 10.159, 15.2], [7.862, 8.264, 15.516], [0.181, 5.15, 18.924], [0.929, 4.029, 12.146], [9.378, 0.63, 19.536], [8.383, 5.706, 11.894], [1.0, 1.14, 16.167], [9.616, 8.259, 17.614], [7.504, 7.428, 19.708], [2.348, 2.413, 17.561], [2.239, 6.065, 19.191], [6.059, 3.69, 18.405], [2.784, 4.02, 12.944], [5.738, 7.575, 15.505]]}, "notes_on_the_results": {"known_limit": "Where our DFT code holds a lanthanide's 4f shell in the core, it uses pslibrary's PAW files with an added f projector. That projector was set by agreement with VASP, so a repeat in VASP isn't wholly independent. "}, "run_times": ["melt and quench of 2 cells with the learned potential PET-MAD, 64 runs (160 atoms): 2,082 to 7,195 s each on 4 vCPUs (AMD EPYC, Intel Xeon).", "r²SCAN relaxation in our DFT code, 128 runs (160 atoms): 103 to 866 s each on 16 vCPUs (AMD EPYC, Intel Xeon).", "HSE06 single point in our DFT code, 4 runs (160 atoms): 633 to 886 s each on 16 vCPUs (AMD EPYC, Intel Xeon)."]}